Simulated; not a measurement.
{"material": "amorphous Sb₃₈Se₆₂", "family": "infrared chalcogenide glasses", "design": {"base": "Se", "second": "Sb", "second_percent": 38, "third": null, "third_percent": 0, "fourth": null, "fourth_percent": 0}, "nominal_atomic_percent": {"Sb": 38.0, "Se": 62.0}, "method": "One cell of this glass. A learned potential (a NEP) made a melt of about 100 atoms at 1400 K. The DFT code then cooled it on r²SCAN+rVV10's own forces, from 1200 to 300 K at 14 K/ps under 0.3 GPa, at Γ, with large-core PAW datasets, a cutoff of 300 eV, a smearing of 0.15 eV, steps of 10 fs and a loose convergence of the electrons. It then relaxed the atoms and the volume at 0 K, with its usual datasets. One cell's values scatter about the glass's. The load was chosen to bring six trial glasses near their measured densities when a learned potential cooled them. So fast a quench leaves more disorder than a real glass has, and the composition may really crystallise or unmix. The DFT code calculated the cells in r²SCAN+rVV10 at Γ, without spin. A cell counts as relaxed if no force is over 0.15 eV/Å. A learned potential proposes how the ions follow a strain or a field, and directions in which it slides are pinned. That can leave one cell's modulus a fifth too high. The moduli are Voigt's averages, an upper bound. Neighbours are counted within 0.4 Å of the sum of their covalent radii but not across four-membered rings, and their means are over the atoms. The mean bond length averages each kind of bond's median. The formation energy is from the elements' crystals, in the same build and at the same cutoff but on their own k-meshes, with no correction. The electrons' responses are plain r²SCAN's. ε∞ and the Born charges are by perturbation theory, on a shifted 2×2×2 mesh. The spectrum is the DFT code's, of independent electrons on a 2×2×2 mesh, with the empty bands raised by HSE06's shift. Tauc's line is fitted where α is 100,000 to 400,000 per cm. The index is at 1550 nm, from that spectrum alone. The index leaves out the defects' absorption, below the Tauc gap or under 0.25 eV in r²SCAN. From that cut up to the foot of the range of Tauc's fit, or to 0.2 eV above the cut if that is higher, ε₂ is capped by a curve of Tauc's form, (1 − cut/E)², which is scaled to meet the spectrum there, so that ε₂ falls to zero with no step. That shape is a choice. The cut, and the share of ε₂ that the cap keeps, are the whole glass's. A nearly gapless cell's index can be a fifth from the others'. In plain r²SCAN this cell's gap is 1.16 eV at Γ, but 1.06 eV on the spectrum's mesh, so a gap at Γ overstates its band gap.", "check_against_measurements": "None of these values has been checked against measurements.", "atoms_in_the_cell": {"Sb": 38, "Se": 62}, "density_g_per_cm3": 5.122, "youngs_modulus_gpa": null, "mean_coordination": 2.54, "mean_bond_length_angstrom": 2.622, "formation_energy_ev_per_atom": -0.181, "static_dielectric_constant": 26.652, "refractive_index": 3.19, "tauc_gap_ev": 1.461, "bulk_modulus_gpa": null, "shear_modulus_gpa": null, "electronic_dielectric_constant": 10.232, "hse06_gap_between_levels_at_gamma_ev": 1.546, "failures": [], "structure_relaxed_by_dft": {"cubic_cell_side_angstrom": 14.561, "positions_angstrom": {"Sb": [[2.585, 5.672, 3.521], [1.624, 7.594, 10.007], [9.202, 9.784, 8.598], [3.87, 1.426, 4.665], [13.538, 12.086, 10.733], [6.164, 8.555, 6.202], [12.953, 7.435, 3.308], [6.101, 13.042, 6.459], [0.392, 10.229, 7.219], [9.17, 4.076, 11.028], [6.741, 13.285, 10.703], [6.645, 8.646, 1.44], [6.254, 14.437, 14.12], [6.768, 9.511, 12.189], [1.863, 4.843, 7.298], [2.947, 9.9, 4.007], [10.789, 11.861, 13.6], [0.852, 1.229, 7.641], [12.336, 13.626, 6.608], [9.329, 8.954, 3.721], [1.12, 0.366, 12.191], [12.579, 2.907, 9.86], [1.025, 14.503, 2.009], [11.017, 6.554, 13.036], [6.212, 5.748, 13.534], [9.016, 2.615, 7.684], [12.435, 11.227, 2.965], [3.778, 3.069, 13.026], [6.637, 5.113, 3.849], [14.356, 3.375, 0.269], [10.667, 4.445, 4.789], [2.253, 6.425, 13.858], [5.15, 2.014, 8.77], [9.1, 3.335, 0.503], [3.096, 11.319, 0.508], [8.267, 14.471, 2.777], [3.722, 10.616, 9.238], [13.979, 9.725, 14.238]], "Se": [[7.399, 0.672, 8.162], [14.122, 0.181, 10.038], [11.714, 2.037, 4.356], [8.243, 0.016, 12.396], [11.477, 8.607, 5.138], [8.944, 10.72, 11.03], [1.704, 2.473, 1.822], [13.053, 13.501, 4.162], [4.839, 8.446, 14.201], [4.685, 11.193, 2.582], [4.545, 4.829, 11.372], [11.646, 13.531, 11.842], [6.777, 8.796, 8.713], [13.399, 2.94, 7.419], [8.385, 9.444, 14.194], [1.682, 2.912, 5.551], [7.573, 4.352, 8.971], [13.696, 1.13, 13.716], [9.785, 13.216, 6.24], [1.582, 12.034, 8.655], [4.427, 5.433, 7.062], [12.065, 1.826, 2.06], [5.44, 11.794, 12.506], [4.377, 4.589, 0.531], [12.136, 9.926, 12.371], [10.443, 1.444, 9.552], [12.047, 8.65, 1.17], [4.585, 0.25, 10.685], [14.556, 7.458, 12.826], [11.385, 5.487, 2.548], [0.968, 6.377, 1.55], [14.004, 8.691, 9.078], [8.02, 6.602, 5.422], [7.306, 3.305, 13.066], [5.944, 14.017, 4.112], [8.834, 6.605, 11.613], [3.066, 13.975, 0.46], [2.078, 14.092, 4.34], [7.542, 12.719, 0.99], [9.882, 11.397, 2.79], [11.185, 3.966, 13.415], [3.013, 8.492, 7.897], [4.442, 11.02, 6.221], [1.029, 6.612, 5.308], [5.588, 3.597, 6.146], [12.557, 11.28, 7.655], [1.136, 10.735, 2.15], [12.852, 12.409, 0.654], [9.269, 12.412, 8.41], [8.52, 3.274, 3.92], [10.298, 0.922, 0.726], [8.005, 10.283, 5.516], [2.734, 9.426, 11.408], [2.208, 2.679, 9.272], [1.305, 4.131, 12.758], [7.682, 6.16, 1.374], [12.647, 6.255, 10.985], [4.006, 0.206, 7.052], [6.767, 1.67, 1.519], [11.258, 5.176, 9.331], [4.268, 7.648, 3.356], [0.937, 12.398, 12.533]]}}, "notes_on_the_results": {"why_null": "Values of youngs_modulus_gpa, bulk_modulus_gpa and shear_modulus_gpa that aren't known to be sound are left out."}, "run_times": ["melt and quench on a learned NEP in LAMMPS, and an anneal on PET-MAD-S 1.6, of which only 4 hot melts are used here, 6 runs (100 atoms): 901 to 1,328 s each on 4 vCPUs (AMD EPYC).", "r²SCAN+rVV10 dynamics in the DFT code, for one of a quench's four stages, 16 runs (100 atoms): 171 to 293 s each on one H100.", "r²SCAN+rVV10 relaxation, 4 runs (100 atoms): 177 to 390 s each on 8 vCPUs (Intel Xeon).", "r²SCAN optical spectrum and HSE06 levels in the DFT code, 4 runs (100 atoms): 131 to 472 s each on 16 vCPUs (AMD EPYC, Intel Xeon).", "r²SCAN+rVV10 elastic constants in the DFT code, with the ions' moves proposed by the learned potential PET-MAD-S 1.6, 4 runs (100 atoms): 304 to 422 s each on 16 vCPUs (Intel Xeon).", "r²SCAN response to a field in the DFT code, 4 runs (100 atoms): 21 to 23 s each on one H100.", "r²SCAN+rVV10 force constants in the DFT code, along moves proposed by the learned potential PET-MAD-S 1.6, 4 runs (100 atoms): 182 to 361 s each on 16 vCPUs (AMD EPYC, Intel Xeon)."]}